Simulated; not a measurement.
{"formula": "Mg2WMoO6", "space_group": "P2_1/c", "property": "band gap", "method": {"name": "HSE06, without phonons or spin–orbit coupling", "program": "dft", "known_error": "In our one test on a magnet of a 4d or 5d metal HSE06's gap was about 2 eV wider than the measured one, and in 44 magnetic insulators of 3d metals it missed by 0.7 eV on average."}, "notes": ["The least direct gap is taken within one spin.", "Spin–orbit coupling, which is left out, may change this gap.", "An atomic sphere holds only a third to three quarters of a 4d or 5d ion's spin.", "Coordinates of k are in the reciprocal axes of the conventional cell.", "The remaining notes are on the crystal's structure and ground state.", "The gap in r²SCAN+U may be too narrow, but a U on Mo or W can also open a gap in a crystal that is really a metal.", "The magnetic orders were compared without spin–orbit coupling, which is strong on W, and can change which is lowest.", "r²SCAN+U can choose the wrong magnetic order, or give one to a crystal that really has none."], "caution": "Some of these results are doubtful; see the notes after them.", "structure": {"cell": {"a": 5.242, "b": 5.377, "c": 9.264, "beta": 124.12}, "sites": [["Mg", "4e", 0.2685, 0.0354, 0.7583], ["W", "2a", 0, 0, 0], ["Mo", "2d", 0.5, 0, 0.5], ["O", "4e", 0.081, 0.1844, 0.4189], ["O", "4e", 0.2612, 0.6618, 0.4444], ["O", "4e", 0.3674, 0.098, 0.2407]], "relaxed_in": "r²SCAN+U (U = 3 eV on W and 2.7 eV on Mo)", "starting_structure": "a calculated one from the Alexandria database"}, "values": {"band_gap_eV": 1.39, "gap_type": "between opposite spins", "valence_top_at": "zone-boundary point k = (0.5, 0, 0)", "conduction_bottom_at": "Γ", "least_direct_gap_eV": 1.42, "least_direct_gap_at": "zone-boundary point k = (0.5, 0, 0)", "band_gap_with_spin_orbit_eV": null, "sizes_of_the_largest_moments_within_atomic_spheres_μB": {"Mo": 1.7, "W": 0.49}}, "ground_state": {"method": "r²SCAN+U", "program": "dft", "energy_above_hull_meV_per_atom": 83, "band_gap_eV": 1.49, "band_gap_with_spin_orbit_eV": 1.49, "magnetic_order": "ferromagnetic"}, "notes_on_the_results": {"notes": ["The valence top is in the majority spin, and the conduction bottom in the other.", "HSE06 can hold up moments and open a false gap in a compound of a 4d or 5d metal that is really a metal, as many ruthenates and molybdates are.", "HSE06 with spin–orbit coupling isn't set up here for magnets. The change that the coupling makes in r²SCAN+U would leave a gap of 1.39 eV, but what it does to this partly filled shell there needn't hold in HSE06.", "The remaining notes are on the crystal's structure and ground state.", "Another structure of this formula, one from the Materials Project in space group P1, lies 24 meV per atom below the crystal.", "The lowest calculated mixture of competing phases rests on the fitted energy of W, with which that metal's compounds are usually off by 0.1 eV for each of its atoms, and seldom by over 0.3. Alloys and other metal-rich compounds of W are left out in r²SCAN+U, and one of them might lower the mixture."]}, "run_times": {"this_property": ["HSE06 single point with band energies, 2 runs (20 atoms, 36 k-points, bands at 8 k-points, spin-polarised): 37 to 65 s each on 16 vCPUs (AMD EPYC).", "PBEsol+U single point, 2 runs (20 atoms, 12 k-points, spin-polarised): 10 s each on 4 vCPUs (AMD EPYC).", "PBEsol+U search for the lowest filling of the orbitals (20 atoms, 12 k-points, spin-polarised, light settings): 1.7 min on 4 vCPUs (AMD EPYC).", "Together these used 35 vCPU-minutes."]}}